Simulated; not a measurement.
{"series": "Ions by the loss of X from MgCpX, in the gas", "what_changes": "the ligand X", "about": "These values are gathered from the members' own records, and the series may have further members that aren't given here. A pair of members is compared in the methods that have both. The methods disagree on it if two put it in opposite orders, each by more than any stated margin, and it's otherwise too close to tell if one is within that margin. Signs are counted likewise. A percentage is null where the mean size is within the margin. Agreement between methods doesn't show that they're right.", "quantities": [{"quantity": "the threshold at 0 K of dissociative attachment, with the electron on what is lost, in eV", "methods_and_checks": ["A threshold is the least energy that an electron has to bring for the parts at rest, with no barrier or resonance calculated, and a negative one means that the step gives out energy. Single points in PySCF, in a triple-zeta basis with diffuse functions (quadruple zeta for CCSD(T)), on ωB97X-D3(BJ) structures, with a shared spin–orbit shift and, unless the value is vertical, zero-point energy. A member may never have been made. Each ion has the lowest form that any start reached. Other isomers weren't searched for, and may lie lower. Thresholds of attachment aren't checked against measurements."], "members": [{"member": "e⁻ + MgCp2 → MgCp + Cp⁻ (X = Cp)", "ωB97M-V": 1.74, "PBE0-D3(BJ)": 1.59, "r²SCAN-D4": 1.62, "B2GP-PLYP-D3(BJ)": 1.64, "CCSD(T)": 1.71}, {"member": "e⁻ + MgCpH → MgCp + H⁻ (X = H)", "ωB97M-V": 2.39, "PBE0-D3(BJ)": 2.26, "r²SCAN-D4": 2.22, "B2GP-PLYP-D3(BJ)": 2.42, "CCSD(T)": 2.29}, {"member": "e⁻ + MgCp(iPr) → MgCp + iPr⁻ (X = iPr, isopropyl)", "ωB97M-V": 2.59, "PBE0-D3(BJ)": 2.43, "r²SCAN-D4": 2.3, "B2GP-PLYP-D3(BJ)": 2.51, "CCSD(T)": 2.5}, {"member": "e⁻ + MgCp(tBu) → MgCp + tBu⁻ (X = tBu, tert-butyl)", "ωB97M-V": 2.33, "PBE0-D3(BJ)": 2.13, "r²SCAN-D4": 1.98, "B2GP-PLYP-D3(BJ)": 2.22}, {"member": "e⁻ + MgCp(CF3) → MgCp + CF3⁻ (X = CF3, trifluoromethyl)", "ωB97M-V": 1.3, "PBE0-D3(BJ)": 1.25, "r²SCAN-D4": 1.18, "B2GP-PLYP-D3(BJ)": 1.26}, {"member": "e⁻ + MgCp(vinyl) → MgCp + C2H3⁻ (X = vinyl, vinyl)", "ωB97M-V": 2.49, "PBE0-D3(BJ)": 2.4, "r²SCAN-D4": 2.34, "B2GP-PLYP-D3(BJ)": 2.47, "CCSD(T)": 2.45}, {"member": "e⁻ + MgCpPh → MgCp + Ph⁻ (X = Ph)", "ωB97M-V": 2.15, "PBE0-D3(BJ)": 2.06, "r²SCAN-D4": 1.99, "B2GP-PLYP-D3(BJ)": 2.15}, {"member": "e⁻ + MgCp(SiH3) → MgCp + SiH3⁻ (X = SiH3, silyl)", "ωB97M-V": 1.29, "PBE0-D3(BJ)": 1.23, "r²SCAN-D4": 1.15, "B2GP-PLYP-D3(BJ)": 1.34, "CCSD(T)": 1.27}, {"member": "e⁻ + MgCp(SiMe3) → MgCp + SiMe3⁻ (X = SiMe3, trimethylsilyl)", "ωB97M-V": 1.67, "PBE0-D3(BJ)": 1.64, "r²SCAN-D4": 1.54, "B2GP-PLYP-D3(BJ)": 1.67}, {"member": "e⁻ + MgCpCl → MgCp + Cl⁻ (X = Cl)", "ωB97M-V": 1.4, "PBE0-D3(BJ)": 1.25, "r²SCAN-D4": 1.27, "B2GP-PLYP-D3(BJ)": 1.33, "CCSD(T)": 1.35}, {"member": "e⁻ + MgCpBr → MgCp + Br⁻ (X = Br)", "ωB97M-V": 1.07, "PBE0-D3(BJ)": 0.93, "r²SCAN-D4": 0.93, "B2GP-PLYP-D3(BJ)": 1.02, "CCSD(T)": 1.0}, {"member": "e⁻ + MgCp(NCO) → MgCp + NCO⁻ (X = NCO, isocyanato)", "ωB97M-V": 1.44, "PBE0-D3(BJ)": 1.31, "r²SCAN-D4": 1.35, "B2GP-PLYP-D3(BJ)": 1.38, "CCSD(T)": 1.35}, {"member": "e⁻ + MgCp(NHMe) → MgCp + NHMe⁻ (X = NHMe, methylamido)", "ωB97M-V": 2.84, "PBE0-D3(BJ)": 2.67, "r²SCAN-D4": 2.63, "B2GP-PLYP-D3(BJ)": 2.78, "CCSD(T)": 2.78}, {"member": "e⁻ + MgCp(NHtBu) → MgCp + NHtBu⁻ (X = NHtBu, tert-butylamido)", "ωB97M-V": 2.66, "PBE0-D3(BJ)": 2.5, "r²SCAN-D4": 2.43, "B2GP-PLYP-D3(BJ)": 2.59}, {"member": "e⁻ + MgCp(NEt2) → MgCp + NEt2⁻ (X = NEt2, diethylamido)", "ωB97M-V": 2.44, "PBE0-D3(BJ)": 2.25, "r²SCAN-D4": 2.17, "B2GP-PLYP-D3(BJ)": 2.37}, {"member": "e⁻ + MgCp(OtBu) → MgCp + OtBu⁻ (X = OtBu, tert-butoxo)", "ωB97M-V": 2.44, "PBE0-D3(BJ)": 2.24, "r²SCAN-D4": 2.21, "B2GP-PLYP-D3(BJ)": 2.39}, {"member": "e⁻ + MgCp(OSiMe3) → MgCp + OSiMe3⁻ (X = OSiMe3, trimethylsiloxo)", "ωB97M-V": 2.16, "PBE0-D3(BJ)": 2.01, "r²SCAN-D4": 1.99, "B2GP-PLYP-D3(BJ)": 2.12}, {"member": "e⁻ + MgCp(SH) → MgCp + SH⁻ (X = SH, sulfanyl)", "ωB97M-V": 1.47, "PBE0-D3(BJ)": 1.35, "r²SCAN-D4": 1.33, "B2GP-PLYP-D3(BJ)": 1.42, "CCSD(T)": 1.4}, {"member": "e⁻ + MgCp(SMe) → MgCp + SMe⁻ (X = SMe, methanethiolato)", "ωB97M-V": 1.54, "PBE0-D3(BJ)": 1.44, "r²SCAN-D4": 1.41, "B2GP-PLYP-D3(BJ)": 1.5, "CCSD(T)": 1.48}], "agreement": {"margin": 0.05, "all methods": {"on_each_member's_sign": {"agree": 19, "disagree": 0}, "on_each_pair's_order": {"agree": 153, "disagree": 0, "too_close_to_tell": 18}}, "PBE0-D3(BJ) against ωB97M-V": {"on_each_member's_sign": {"agree": 19, "disagree": 0}, "on_each_pair's_order": {"agree": 158, "disagree": 0, "too_close_to_tell": 13}, "mean_difference": -0.13, "mean_absolute_difference_as_percent_of_the_mean_size": 6.6, "mean_absolute_difference_in_changes_between_members_as_percent_of_their_mean_size": 8.7}, "r²SCAN-D4 against ωB97M-V": {"on_each_member's_sign": {"agree": 19, "disagree": 0}, "on_each_pair's_order": {"agree": 159, "disagree": 0, "too_close_to_tell": 12}, "mean_difference": -0.177, "mean_absolute_difference_as_percent_of_the_mean_size": 9.0, "mean_absolute_difference_in_changes_between_members_as_percent_of_their_mean_size": 11.4}, "B2GP-PLYP-D3(BJ) against ωB97M-V": {"on_each_member's_sign": {"agree": 19, "disagree": 0}, "on_each_pair's_order": {"agree": 157, "disagree": 0, "too_close_to_tell": 14}, "mean_difference": -0.0437, "mean_absolute_difference_as_percent_of_the_mean_size": 2.6, "mean_absolute_difference_in_changes_between_members_as_percent_of_their_mean_size": 7.1}, "CCSD(T) against ωB97M-V": {"on_each_member's_sign": {"agree": 11, "disagree": 0}, "on_each_pair's_order": {"agree": 51, "disagree": 0, "too_close_to_tell": 4}, "mean_difference": -0.0618, "mean_absolute_difference_as_percent_of_the_mean_size": 3.4, "mean_absolute_difference_in_changes_between_members_as_percent_of_their_mean_size": 4.3}}}, {"quantity": "the threshold at 0 K of dissociative ionisation, in eV", "methods_and_checks": ["A threshold is the least energy that an electron has to bring for the parts at rest, with no barrier or resonance calculated, and a negative one means that the step gives out energy. Single points in PySCF, in a triple-zeta basis with diffuse functions (quadruple zeta for CCSD(T)), on ωB97X-D3(BJ) structures, with a shared spin–orbit shift and, unless the value is vertical, zero-point energy. A member may never have been made. Each ion has the lowest form that any start reached. Other isomers weren't searched for, and may lie lower. The check that follows covers only the members that are marked as within it. On 16 measured thresholds of dissociative ionisation (of halomethanes, three hydrides and three carbonyls), ωB97M-V is off by a mean of 0.25 eV (2.1%), which passes the limit of 3% that was set beforehand, as do its trends."], "members": [{"member": "e⁻ + MgCp2 → MgCp⁺ + Cp + 2 e⁻ (X = Cp)", "ωB97M-V": 9.96, "PBE0-D3(BJ)": 9.95, "r²SCAN-D4": 9.93, "B2GP-PLYP-D3(BJ)": 10.06, "CCSD(T)": 10.1}, {"member": "e⁻ + MgCpH → MgCp⁺ + H + 2 e⁻ (X = H)", "ωB97M-V": 9.58, "PBE0-D3(BJ)": 9.47, "r²SCAN-D4": 9.52, "B2GP-PLYP-D3(BJ)": 9.51, "CCSD(T)": 9.59}, {"member": "e⁻ + MgCp(iPr) → MgCp⁺ + iPr + 2 e⁻ (X = iPr, isopropyl)", "ωB97M-V": 8.74, "PBE0-D3(BJ)": 8.65, "r²SCAN-D4": 8.5, "B2GP-PLYP-D3(BJ)": 8.74, "CCSD(T)": 8.84}, {"member": "e⁻ + MgCp(tBu) → MgCp⁺ + tBu + 2 e⁻ (X = tBu, tert-butyl)", "ωB97M-V": 8.63, "PBE0-D3(BJ)": 8.51, "r²SCAN-D4": 8.37, "B2GP-PLYP-D3(BJ)": 8.66}, {"member": "e⁻ + MgCp(CF3) → MgCp⁺ + CF3 + 2 e⁻ (X = CF3, trifluoromethyl)", "ωB97M-V": 9.57, "PBE0-D3(BJ)": 9.37, "r²SCAN-D4": 9.31, "B2GP-PLYP-D3(BJ)": 9.5}, {"member": "e⁻ + MgCp(vinyl) → MgCp⁺ + C2H3 + 2 e⁻ (X = vinyl, vinyl)", "ωB97M-V": 9.63, "PBE0-D3(BJ)": 9.54, "r²SCAN-D4": 9.42, "B2GP-PLYP-D3(BJ)": 9.65, "CCSD(T)": 9.7}, {"member": "e⁻ + MgCpPh → MgCp⁺ + Ph + 2 e⁻ (X = Ph)", "ωB97M-V": 9.71, "PBE0-D3(BJ)": 9.61, "r²SCAN-D4": 9.47, "B2GP-PLYP-D3(BJ)": 9.78}, {"member": "e⁻ + MgCp(SiH3) → MgCp⁺ + SiH3 + 2 e⁻ (X = SiH3, silyl)", "ωB97M-V": 9.17, "PBE0-D3(BJ)": 9.17, "r²SCAN-D4": 9.05, "B2GP-PLYP-D3(BJ)": 9.16, "CCSD(T)": 9.22}, {"member": "e⁻ + MgCp(SiMe3) → MgCp⁺ + SiMe3 + 2 e⁻ (X = SiMe3, trimethylsilyl)", "ωB97M-V": 9.03, "PBE0-D3(BJ)": 8.98, "r²SCAN-D4": 8.84, "B2GP-PLYP-D3(BJ)": 9.02}, {"member": "e⁻ + MgCpCl → MgCp⁺ + Cl + 2 e⁻ (X = Cl)", "ωB97M-V": 11.42, "PBE0-D3(BJ)": 11.4, "r²SCAN-D4": 11.46, "B2GP-PLYP-D3(BJ)": 11.42, "CCSD(T)": 11.45}, {"member": "e⁻ + MgCpBr → MgCp⁺ + Br + 2 e⁻ (X = Br)", "ωB97M-V": 10.74, "PBE0-D3(BJ)": 10.82, "r²SCAN-D4": 10.88, "B2GP-PLYP-D3(BJ)": 10.83, "CCSD(T)": 10.83}, {"member": "e⁻ + MgCp(NCO) → MgCp⁺ + NCO + 2 e⁻ (X = NCO, isocyanato)", "ωB97M-V": 11.36, "PBE0-D3(BJ)": 11.35, "r²SCAN-D4": 11.32, "B2GP-PLYP-D3(BJ)": 11.55, "CCSD(T)": 11.51}, {"member": "e⁻ + MgCp(NHMe) → MgCp⁺ + NHMe + 2 e⁻ (X = NHMe, methylamido)", "ωB97M-V": 9.66, "PBE0-D3(BJ)": 9.56, "r²SCAN-D4": 9.5, "B2GP-PLYP-D3(BJ)": 9.71, "CCSD(T)": 9.79}, {"member": "e⁻ + MgCp(NHtBu) → MgCp⁺ + NHtBu + 2 e⁻ (X = NHtBu, tert-butylamido)", "ωB97M-V": 9.83, "PBE0-D3(BJ)": 9.73, "r²SCAN-D4": 9.68, "B2GP-PLYP-D3(BJ)": 9.89}, {"member": "e⁻ + MgCp(NEt2) → MgCp⁺ + NEt2 + 2 e⁻ (X = NEt2, diethylamido)", "ωB97M-V": 9.54, "PBE0-D3(BJ)": 9.45, "r²SCAN-D4": 9.39, "B2GP-PLYP-D3(BJ)": 9.61}, {"member": "e⁻ + MgCp(OtBu) → MgCp⁺ + OtBu + 2 e⁻ (X = OtBu, tert-butoxo)", "ωB97M-V": 10.65, "PBE0-D3(BJ)": 10.52, "r²SCAN-D4": 10.54, "B2GP-PLYP-D3(BJ)": 10.79}, {"member": "e⁻ + MgCp(OSiMe3) → MgCp⁺ + OSiMe3 + 2 e⁻ (X = OSiMe3, trimethylsiloxo)", "ωB97M-V": 11.49, "PBE0-D3(BJ)": 11.37, "r²SCAN-D4": 11.39, "B2GP-PLYP-D3(BJ)": 11.66}, {"member": "e⁻ + MgCp(SH) → MgCp⁺ + SH + 2 e⁻ (X = SH, sulfanyl)", "ωB97M-V": 10.17, "PBE0-D3(BJ)": 10.16, "r²SCAN-D4": 10.16, "B2GP-PLYP-D3(BJ)": 10.17, "CCSD(T)": 10.22}, {"member": "e⁻ + MgCp(SMe) → MgCp⁺ + SMe + 2 e⁻ (X = SMe, methanethiolato)", "ωB97M-V": 9.77, "PBE0-D3(BJ)": 9.76, "r²SCAN-D4": 9.74, "B2GP-PLYP-D3(BJ)": 9.81, "CCSD(T)": 9.86}], "agreement": {"margin": 0.05, "all methods": {"on_each_member's_sign": {"agree": 19, "disagree": 0}, "on_each_pair's_order": {"agree": 155, "disagree": 5, "too_close_to_tell": 11}}, "PBE0-D3(BJ) against ωB97M-V": {"on_each_member's_sign": {"agree": 19, "disagree": 0}, "on_each_pair's_order": {"agree": 161, "disagree": 0, "too_close_to_tell": 10}, "mean_difference": -0.0674, "mean_absolute_difference_as_percent_of_the_mean_size": 0.8, "mean_absolute_difference_in_changes_between_members_as_percent_of_their_mean_size": 7.5}, "r²SCAN-D4 against ωB97M-V": {"on_each_member's_sign": {"agree": 19, "disagree": 0}, "on_each_pair's_order": {"agree": 159, "disagree": 2, "too_close_to_tell": 10}, "mean_difference": -0.115, "mean_absolute_difference_as_percent_of_the_mean_size": 1.3, "mean_absolute_difference_in_changes_between_members_as_percent_of_their_mean_size": 13.1}, "B2GP-PLYP-D3(BJ) against ωB97M-V": {"on_each_member's_sign": {"agree": 19, "disagree": 0}, "on_each_pair's_order": {"agree": 161, "disagree": 1, "too_close_to_tell": 9}, "mean_difference": 0.0458, "mean_absolute_difference_as_percent_of_the_mean_size": 0.6, "mean_absolute_difference_in_changes_between_members_as_percent_of_their_mean_size": 8.5}, "CCSD(T) against ωB97M-V": {"on_each_member's_sign": {"agree": 11, "disagree": 0}, "on_each_pair's_order": {"agree": 52, "disagree": 1, "too_close_to_tell": 2}, "mean_difference": 0.0827, "mean_absolute_difference_as_percent_of_the_mean_size": 0.8, "mean_absolute_difference_in_changes_between_members_as_percent_of_their_mean_size": 5.6}}}, {"quantity": "the threshold at 0 K of dissociative attachment, with the electron on what remains, in eV", "methods_and_checks": ["A threshold is the least energy that an electron has to bring for the parts at rest, with no barrier or resonance calculated, and a negative one means that the step gives out energy. Single points in PySCF, in a triple-zeta basis with diffuse functions (quadruple zeta for CCSD(T)), on ωB97X-D3(BJ) structures, with a shared spin–orbit shift and, unless the value is vertical, zero-point energy. A member may never have been made. Each ion has the lowest form that any start reached. Other isomers weren't searched for, and may lie lower. Thresholds of attachment aren't checked against measurements."], "members": [{"member": "e⁻ + MgCp2 → MgCp⁻ + Cp (X = Cp)", "ωB97M-V": 2.48, "PBE0-D3(BJ)": 2.42, "r²SCAN-D4": 2.58, "B2GP-PLYP-D3(BJ)": 2.55, "CCSD(T)": 2.58}, {"member": "e⁻ + MgCpH → MgCp⁻ + H (X = H)", "ωB97M-V": 2.1, "PBE0-D3(BJ)": 1.95, "r²SCAN-D4": 2.16, "B2GP-PLYP-D3(BJ)": 2.0, "CCSD(T)": 2.07}, {"member": "e⁻ + MgCp(iPr) → MgCp⁻ + iPr (X = iPr, isopropyl)", "ωB97M-V": 1.25, "PBE0-D3(BJ)": 1.12, "r²SCAN-D4": 1.14, "B2GP-PLYP-D3(BJ)": 1.23, "CCSD(T)": 1.32}, {"member": "e⁻ + MgCp(tBu) → MgCp⁻ + tBu (X = tBu, tert-butyl)", "ωB97M-V": 1.14, "PBE0-D3(BJ)": 0.99, "r²SCAN-D4": 1.01, "B2GP-PLYP-D3(BJ)": 1.15}, {"member": "e⁻ + MgCp(CF3) → MgCp⁻ + CF3 (X = CF3, trifluoromethyl)", "ωB97M-V": 2.09, "PBE0-D3(BJ)": 1.85, "r²SCAN-D4": 1.95, "B2GP-PLYP-D3(BJ)": 1.99}, {"member": "e⁻ + MgCp(vinyl) → MgCp⁻ + C2H3 (X = vinyl, vinyl)", "ωB97M-V": 2.15, "PBE0-D3(BJ)": 2.02, "r²SCAN-D4": 2.06, "B2GP-PLYP-D3(BJ)": 2.14, "CCSD(T)": 2.17}, {"member": "e⁻ + MgCpPh → MgCp⁻ + Ph (X = Ph)", "ωB97M-V": 2.22, "PBE0-D3(BJ)": 2.08, "r²SCAN-D4": 2.11, "B2GP-PLYP-D3(BJ)": 2.27}, {"member": "e⁻ + MgCp(SiH3) → MgCp⁻ + SiH3 (X = SiH3, silyl)", "ωB97M-V": 1.69, "PBE0-D3(BJ)": 1.64, "r²SCAN-D4": 1.69, "B2GP-PLYP-D3(BJ)": 1.65, "CCSD(T)": 1.7}, {"member": "e⁻ + MgCp(SiMe3) → MgCp⁻ + SiMe3 (X = SiMe3, trimethylsilyl)", "ωB97M-V": 1.55, "PBE0-D3(BJ)": 1.45, "r²SCAN-D4": 1.48, "B2GP-PLYP-D3(BJ)": 1.51}, {"member": "e⁻ + MgCpCl → MgCp⁻ + Cl (X = Cl)", "ωB97M-V": 3.94, "PBE0-D3(BJ)": 3.87, "r²SCAN-D4": 4.1, "B2GP-PLYP-D3(BJ)": 3.91, "CCSD(T)": 3.93}, {"member": "e⁻ + MgCpBr → MgCp⁻ + Br (X = Br)", "ωB97M-V": 3.26, "PBE0-D3(BJ)": 3.29, "r²SCAN-D4": 3.53, "B2GP-PLYP-D3(BJ)": 3.32, "CCSD(T)": 3.31}, {"member": "e⁻ + MgCp(NCO) → MgCp⁻ + NCO (X = NCO, isocyanato)", "ωB97M-V": 3.88, "PBE0-D3(BJ)": 3.82, "r²SCAN-D4": 3.96, "B2GP-PLYP-D3(BJ)": 4.04, "CCSD(T)": 3.99}, {"member": "e⁻ + MgCp(NHMe) → MgCp⁻ + NHMe (X = NHMe, methylamido)", "ωB97M-V": 2.18, "PBE0-D3(BJ)": 2.04, "r²SCAN-D4": 2.14, "B2GP-PLYP-D3(BJ)": 2.2, "CCSD(T)": 2.27}, {"member": "e⁻ + MgCp(NHtBu) → MgCp⁻ + NHtBu (X = NHtBu, tert-butylamido)", "ωB97M-V": 2.35, "PBE0-D3(BJ)": 2.21, "r²SCAN-D4": 2.32, "B2GP-PLYP-D3(BJ)": 2.38}, {"member": "e⁻ + MgCp(NEt2) → MgCp⁻ + NEt2 (X = NEt2, diethylamido)", "ωB97M-V": 2.05, "PBE0-D3(BJ)": 1.93, "r²SCAN-D4": 2.03, "B2GP-PLYP-D3(BJ)": 2.1}, {"member": "e⁻ + MgCp(OtBu) → MgCp⁻ + OtBu (X = OtBu, tert-butoxo)", "ωB97M-V": 3.17, "PBE0-D3(BJ)": 3.0, "r²SCAN-D4": 3.18, "B2GP-PLYP-D3(BJ)": 3.28}, {"member": "e⁻ + MgCp(OSiMe3) → MgCp⁻ + OSiMe3 (X = OSiMe3, trimethylsiloxo)", "ωB97M-V": 4.01, "PBE0-D3(BJ)": 3.85, "r²SCAN-D4": 4.03, "B2GP-PLYP-D3(BJ)": 4.15}, {"member": "e⁻ + MgCp(SH) → MgCp⁻ + SH (X = SH, sulfanyl)", "ωB97M-V": 2.69, "PBE0-D3(BJ)": 2.64, "r²SCAN-D4": 2.8, "B2GP-PLYP-D3(BJ)": 2.66, "CCSD(T)": 2.7}, {"member": "e⁻ + MgCp(SMe) → MgCp⁻ + SMe (X = SMe, methanethiolato)", "ωB97M-V": 2.29, "PBE0-D3(BJ)": 2.24, "r²SCAN-D4": 2.38, "B2GP-PLYP-D3(BJ)": 2.3, "CCSD(T)": 2.34}], "agreement": {"margin": 0.05, "all methods": {"on_each_member's_sign": {"agree": 19, "disagree": 0}, "on_each_pair's_order": {"agree": 155, "disagree": 5, "too_close_to_tell": 11}}, "PBE0-D3(BJ) against ωB97M-V": {"on_each_member's_sign": {"agree": 19, "disagree": 0}, "on_each_pair's_order": {"agree": 161, "disagree": 0, "too_close_to_tell": 10}, "mean_difference": -0.109, "mean_absolute_difference_as_percent_of_the_mean_size": 4.6, "mean_absolute_difference_in_changes_between_members_as_percent_of_their_mean_size": 7.0}, "r²SCAN-D4 against ωB97M-V": {"on_each_member's_sign": {"agree": 19, "disagree": 0}, "on_each_pair's_order": {"agree": 159, "disagree": 2, "too_close_to_tell": 10}, "mean_difference": 0.00842, "mean_absolute_difference_as_percent_of_the_mean_size": 3.5, "mean_absolute_difference_in_changes_between_members_as_percent_of_their_mean_size": 13.0}, "B2GP-PLYP-D3(BJ) against ωB97M-V": {"on_each_member's_sign": {"agree": 19, "disagree": 0}, "on_each_pair's_order": {"agree": 161, "disagree": 1, "too_close_to_tell": 9}, "mean_difference": 0.0179, "mean_absolute_difference_as_percent_of_the_mean_size": 2.3, "mean_absolute_difference_in_changes_between_members_as_percent_of_their_mean_size": 8.5}, "CCSD(T) against ωB97M-V": {"on_each_member's_sign": {"agree": 11, "disagree": 0}, "on_each_pair's_order": {"agree": 52, "disagree": 1, "too_close_to_tell": 2}, "mean_difference": 0.0427, "mean_absolute_difference_as_percent_of_the_mean_size": 2.0, "mean_absolute_difference_in_changes_between_members_as_percent_of_their_mean_size": 5.7}}}]}